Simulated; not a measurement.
{"formula": "InPO4", "space_group": "Cmcm", "property": "point defect", "of": {"defect": "interstitial H"}, "method": {"name": "HSE06 supercell at one k-point, with the atoms held where r²SCAN left them after a search in PBEsol, and corrected for its size", "program": "VASP 6.6.1, with our DFT code for the band gap and the permittivities, and pydefect 0.10.1 for the correction", "known_error": "This sort of defect wasn't checked systematically, but donors' levels deeper than 0.1 eV were 0.3 eV from measured ones on average, and anion vacancies' 0.5 eV."}, "notes": ["Charges from +1 to −1 were calculated, in a supercell of 96 atoms whose images lie 10.7 Å apart. There, at one mean-value k-point, away from Γ, VASP relaxed twelve defect structures with PBEsol, and then, with r²SCAN, the best at each charge that the defect held. A relaxation stops, often at its first step in the second functional, once it is predicted to gain under 4 meV more in the first or 8 meV in the second, and that gain is counted. One that runs out of steps may have up to 50 meV left. The size correction (after Kumagai and Oba) uses a static permittivity of 6.1 to 11.8 by axis.", "Only its likeliest places were calculated, so a lower one may have been missed. Only the nearest neighbours are listed, so longer bonds may be left out.", "The remaining notes are on the crystal's structure and ground state.", "The gap in r²SCAN is typically 20 to 30% too narrow, by our tests."], "caution": "Some of these results are doubtful; see the notes after them.", "values": {"host_band_gap_eV": 4.46, "stable_charges": [1, 0], "further_charges_may_be_stable": true, "transition_levels": [{"charges": "+1/0", "above_valence_band_eV": null, "below_conduction_band_eV": null}]}, "structure": {"cell": {"a": 5.334, "b": 8.029, "c": 6.813}, "sites": [["In", "4a", 0, 0, 0], ["P", "4c", 0, 0.3528, 0.25], ["O", "8f", 0, 0.2537, 0.0609], ["O", "8g", 0.239, 0.4666, 0.25]], "relaxed_in": "r²SCAN", "starting_structure": "a measured one from the Crystallography Open Database"}, "ground_state": {"method": "r²SCAN", "program": "our DFT code", "energy_above_hull_meV_per_atom": 0, "magnetic_order": "none"}, "notes_on_the_results": {"notes": ["VASP then ran HSE06 on two of the defect's structures and on the perfect cell, with the atoms held. Those are the states that were stable in r²SCAN or might become so, and the hybrid hasn't tested any other charge. The valence-band top is the perfect cell's highest level, moved by r²SCAN's step from its k-point to the true top, and the gap of 4.5 eV is HSE06's by our DFT code.", "As the Fermi level rises through the gap, the defect's charge goes from +1 to 0. (+1/0) isn't settled: at a charge of 0, the study in r²SCAN, with self-interaction taken out, traps its electron, and the hybrid binds it less than that study does, and by under 0.6 eV if at all, on a structure from that study. It isn't known whether the defect can turn negative.", "Counting from the valence-band top, the study from r²SCAN's energies, in the same gap, has (+1/0) at 4.02 eV. That study's energy at a charge of 0 isn't plain r²SCAN's, whose self-interaction tends to spread a carrier. The trapped electron's energy is taken from its orbital, as calculated in the same structure without that carrier.", "At a charge of +1, it has 2 O at 1.18 to 1.24 Å.", "With self-interaction taken out, the study in r²SCAN traps an electron 0.44 eV from the conduction-band bottom, at a charge of 0. Methods can differ by half an eV or more on such a carrier, even on one structure.", "These further numbers aren't settled. A state at a charge of 0 isn't counted, since a carrier is bound less than in r²SCAN with its self-interaction taken out. If it is counted, then by HSE06's own states, at +1 and 0, (+1/0) lies 0.28 eV inside the conduction band.", "No starting structure put a second electron into the first one's distortion, so a state with two may lie lower than any here, which would deepen its level or add one.", "HSE06 often makes so wide a gap too narrow, by a few tenths of an eV or, in the widest, by over 2 eV, so levels may lie further from one edge or both than is given, and one just inside the true gap may be missed."]}, "run_times": {"this_property": ["Our DFT code, r²SCAN single point (12 atoms, 60 k-points): 4 s on 4 vCPUs (AMD EPYC).", "Our DFT code, HSE06 single point with band energies (12 atoms, 48 k-points, bands at 1 k-point): 19 s on 16 vCPUs (AMD EPYC).", "Our DFT code, r²SCAN single point with band energies (12 atoms, 180 k-points, bands at 4 k-points): 6 s on 4 vCPUs (AMD EPYC).", "Our DFT code, r²SCAN DFPT Γ-point phonons, permittivity and Born charges with their ground state (12 atoms, 60 k-points, further k-points of its own for the field's response): 15 s on 16 vCPUs (AMD EPYC).", "pydefect, finite-size charge corrections, 16 runs: 2 to 4 s each on 4 vCPUs (AMD EPYC), summing to 43 s.", "Its runs, timed or not, include those on the perfect crystal, and the semilocal search for the defect's structures."]}}